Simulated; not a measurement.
{"formula": "NdRh3C", "space_group": "Pm-3m", "property": "Seebeck coefficient against doping and temperature", "of": {"carriers": "holes"}, "method": {"name": "Boltzmann equation at a constant relaxation time, on r²SCAN's bands with spin–orbit coupling", "program": "VASP 6.6.1 and BoltzTraP2 26.3.1", "known_error": "In our tests on six undoped semimetals at 300 K, it had the wrong sign in four, and missed the measured coefficients by 9 to 177 μV/K. In later tests with our DFT code on ScAs and WSi₂, whose bands overlap by over 1 eV, it had the right signs, and missed their small coefficients by up to 7 μV/K. Our only test on a doped crystal whose bands overlap by over 0.1 eV in r²SCAN was Cu₃SbSe₄, which is really a semiconductor, and there it missed measured coefficients by up to 340 μV/K."}, "notes": ["The bands are VASP's, with its own PAW files, since our DFT code can't give spin–orbit coupling with the PAW files that we made to hold 4f in the core. So their gap without the coupling can differ from the ground state's.", "Each mass is that of one parabolic band with as many holes and the same conductivity or Seebeck coefficient. Those are of the holes alone, and count the undoped crystal's own among them.", "While one sign of carrier conducts, the coefficient depends on how the relaxation time changes with energy, and not on its length. The second set of values has scattering in proportion to the density of states, which in doped crystals missed measurements by more, nearly always falling short, and sometimes had the wrong sign. Among undoped semimetals it had the measured sign in CoSi, NbP, NbAs, TaAs and ScAs, but on r²SCAN's bands not in Fe₂VAl.", "Doping only moves the Fermi level in the static crystal's bands, which is crude at 10²¹ per cm³. Phonon drag and polarons are left out, and whether the crystal can be so doped or so heated isn't calculated.", "The remaining notes are on the crystal's structure and ground state.", "Nd is calculated as trivalent, with its 4f electrons held in the core, so their moment and levels are left out. Its PAW file is pslibrary's, regenerated with an added f projector that was set by agreement with VASP."], "caution": "Some of these results are doubtful; see the notes after them.", "values": {"net_doping_per_cm3": [1e+18, 1e+19, 1e+20, 1e+21], "seebeck_coefficient_microvolt_per_K": {"300 K": [-7, -7, -7, -4], "600 K": [-12, -12, -12, -4], "900 K": [-13, -13, -12, 1]}, "seebeck_coefficient_with_scattering_by_density_of_states_microvolt_per_K": {"300 K": [8, 8, 7, 16], "600 K": [21, 21, 21, 26], "900 K": [29, 29, 29, 19]}, "conductivity_over_relaxation_time_1e18_per_ohm_m_s": {"300 K": [140, 140, 140, 130], "600 K": [140, 140, 140, 130], "900 K": [140, 140, 140, 140]}, "undoped_seebeck_coefficient_microvolt_per_K": {"300 K": -7, "600 K": -12, "900 K": -13}, "undoped_seebeck_coefficient_with_scattering_by_density_of_states_microvolt_per_K": {"300 K": 8, "600 K": 21, "900 K": 29}, "undoped_conductivity_over_relaxation_time_1e18_per_ohm_m_s": {"300 K": 140, "600 K": 140, "900 K": 140}, "undoped_carriers_of_each_sign_per_cm3": {"300 K": 1.3e+21, "600 K": 1.3e+21, "900 K": 1.4e+21}, "fermi_level_below_the_valence_band_top_eV": {"300 K": [1.36, 1.36, 1.37, 1.48], "600 K": [1.37, 1.37, 1.38, 1.49], "900 K": [1.38, 1.38, 1.39, 1.48]}, "conductivity_mass_in_electron_masses": {"300 K": [0.37, 0.37, 0.37, 0.39], "600 K": [0.37, 0.37, 0.38, 0.4], "900 K": [0.39, 0.39, 0.39, 0.43]}, "seebeck_mass_in_electron_masses": {"300 K": [0.27, 0.27, 0.27, 0.29], "600 K": [0.28, 0.28, 0.29, 0.37], "900 K": [0.35, 0.35, 0.35, 0.49]}, "highest_power_factor_over_relaxation_time_1e10_W_per_m_K2_s": {"900 K": 0.009}, "doping_at_that_power_factor_per_cm3": {"900 K": 1e+21}, "seebeck_coefficient_at_that_power_factor_microvolt_per_K": {"900 K": 1}, "overlap_of_these_bands_eV": 1.6}, "structure": {"cell": {"a": 4.204}, "sites": [["Nd", "1a", 0, 0, 0], ["Rh", "3c", 0, 0.5, 0.5], ["C", "1b", 0.5, 0.5, 0.5]], "relaxed_in": "r²SCAN", "starting_structure": "a calculated one from the Materials Project"}, "ground_state": {"method": "r²SCAN", "program": "our DFT code", "energy_above_hull_meV_per_atom": 0, "magnetic_order_without_4f_moments": "none"}, "notes_on_the_results": {"notes": ["The undoped crystal's own electrons and holes change the coefficient by 10 μV/K or more up to 10²¹ per cm³ at 300 K, up to 10²¹ at 600 K and up to 10²¹ at 900 K, and the second set's often at heavier doping and lower temperature too. Those values, of which some even have their sign reversed, hang on the overlap, and on giving electrons and holes the same relaxation time. r²SCAN can close a real gap. In our DFT code and without spin–orbit coupling, HSE06 gives these bands no gap.", "The bands have an overlap of 1.60 eV, against an overlap of 1.67 eV without spin–orbit coupling. A narrow gap or an overlap can change much with the method, and these results with it. The 4f electrons of Nd are held in the core. That leaves out their moments, which would scatter the carriers, and their levels, which may lie in the gap and trap them.", "Within 0.3 eV of their top, the valence bands have maxima at R (one valley). Valleys with a barrier of under 15 meV between them count as one.", "BoltzTraP2 interpolated the bands from 645 k-points that symmetry leaves distinct, and misses further points in and around the overlap by about 1 meV.", "If the real crystal has a gap, even HSE06 may leave it too narrow or closed, since the structure was relaxed without one, which can move the bonds that set it.", "The undoped values hang on the overlap, and the coefficient above all on the assumption that electrons and holes have the same relaxation time. At 300, 600 and 900 K the two sets disagree even in its sign, so the bands alone don't settle it.", "The highest power factor is sought among the dopings of 10¹⁷ to 10²¹ per cm³ that give the coefficient the carriers' own sign, and leave the Fermi level within 0.5 eV of the overlap. At 900 K it is still rising at one of those limits. At 300 and 600 K there is no such doping. At 900 K its coefficient is under 100 μV/K in size, so the carriers' own conduction of heat would leave a poor thermoelectric."]}, "run_times": {"this_property": ["VASP, r²SCAN single point, 2 runs (5 atoms): 26 s (54 k-points, light settings) and 59 s (686 k-points) on 4 vCPUs (AMD EPYC).", "VASP, r²SCAN single point with band energies (5 atoms, 686 k-points, bands at 78 k-points): 2.0 min on 4 vCPUs (AMD EPYC).", "VASP, r²SCAN+SOC single point with band energies, 4 runs (5 atoms, 686 k-points): from 3.8 min (bands at 28 k-points) to 12 min (bands at 252 k-points) on 16 vCPUs, summing to 35 min.", "BoltzTraP2, band interpolation and Boltzmann transport (5 atoms, 9 bands, 645 irreducible k-points): 27 s on 4 vCPUs (AMD EPYC).", "BoltzTraP2, band interpolation and search for valleys (5 atoms, 9 bands, 645 irreducible k-points): 22 s on 4 vCPUs (AMD EPYC).", "Together these used 9.7 vCPU-hours."]}}